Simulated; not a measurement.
{"formula": "ZrTiPt6", "space_group": "P4/mmm", "property": "relaxed structure and formation energy", "method": {"name": "r²SCAN", "program": "our DFT code", "known_error": "On alloys and other crystals with few anions or none in our tests, it missed measured formation enthalpies by 0.05 eV per atom and volumes by 1.5% on average. Its competing phases and elements may have used any of our builds. Put on one zero, their energies agreed within 0.13 meV per atom in nine of ten, but about one magnetic run in fifty ended in another state."}, "notes": ["A learned potential took the relaxation's first steps, and DFT finished it. No distortion of lower symmetry was looked for, except any that an order of spins or orbitals brings, so the crystal may be unstable against one.", "The values with spin–orbit coupling rest on a further run, with no atom moved. All the others leave it out. In our tests on six compounds, our DFT code and VASP differed by 0.01 eV per atom on average in the coupling's effect on the formation energy.", "The hull is built from a list of measured and predicted phases of these elements, in the same method. Most of those were relaxed by a learned potential and then loosely by DFT, which in a few left the potential's cell as it was.", "In our tests the cohesive energies of 22 transition metals missed by 0.4 eV per atom on average, and a compound carries its elements' errors in proportion.", "The states at the Fermi level are averaged over about 0.1 eV.", "A label such as Pt1 counts that element's sites, in the structure's order.", "The formation energy is relative to ω-Zr (lower in r²SCAN than its usual form), ω-Ti (lower in r²SCAN than its usual form) and fcc Pt.", "Our list of phases has no other structure of this formula, so none was compared."], "structure": {"cell": {"a": 3.975, "c": 7.936}, "sites": [["Zr", "1a", 0, 0, 0], ["Ti", "1b", 0, 0, 0.5], ["Pt", "1c", 0.5, 0.5, 0], ["Pt", "1d", 0.5, 0.5, 0.5], ["Pt", "4i", 0, 0.5, 0.2572]], "relaxed_in": "r²SCAN", "before_relaxation": {"source": "a calculated one from the Alexandria database", "space_group": "P4/mmm", "cell": {"a": 4.005, "c": 7.994}, "sites": [["Zr", "1a", 0, 0, 0], ["Ti", "1b", 0, 0, 0.5], ["Pt", "1c", 0.5, 0.5, 0], ["Pt", "1d", 0.5, 0.5, 0.5], ["Pt", "4i", 0, 0.5, 0.2576]]}}, "values": {"formation_energy_eV_per_atom": -1.006, "energy_above_hull_meV_per_atom": 14, "cohesive_energy_eV_per_atom": 6.56, "band_gap_eV": 0.0, "states_at_fermi_level_per_eV_per_atom": 0.16, "unenhanced_sommerfeld_coefficient_mJ_per_K2_per_mol_of_atoms": 0.38, "density_g_per_cm3": 17.34, "volume_Å3_per_atom": 15.68, "magnetic_order": "none", "formation_energy_with_spin_orbit_eV_per_atom": -0.981, "band_gap_with_spin_orbit_eV": 0.0, "states_at_fermi_level_with_spin_orbit_per_eV_per_atom": 0.17, "dimensions_of_bonding": 3, "is_polar": false, "nearest_neighbours_Å": {"Pt–Pt": 2.77, "Ti–Pt": 2.77, "Zr–Pt": 2.81}, "neighbours": {"Zr": "12 Pt (4 at 2.81 and 8 at 2.85 Å) [cuboctahedron]", "Ti": "12 Pt (8 at 2.77 and 4 at 2.81 Å) [cuboctahedron]", "Pt1": "4 Zr at 2.81 Å and 8 Pt at 2.85 Å [cuboctahedron]", "Pt2": "8 Pt at 2.77 Å and 4 Ti at 2.81 Å [cuboctahedron]", "Pt3": "2 Ti at 2.77 Å, 8 Pt (2 at 2.77, 4 at 2.81 and 2 at 2.85 Å) and 2 Zr at 2.85 Å [cuboctahedron]"}, "shortest_distances_of_other_pairs_Å": {"Zr–Ti": 3.97, "Zr–Zr": 3.98, "Ti–Ti": 3.98}, "lowest_mixture_of_other_formulas": [{"formula": "ZrPt3", "space_group": "P6_3/mmc", "share_of_atoms": 0.5, "formation_energy_eV_per_atom": -1.119, "structure_is_from": "the Materials Project"}, {"formula": "TiPt3", "space_group": "P-3m1", "share_of_atoms": 0.5, "formation_energy_eV_per_atom": -0.921, "structure_is_from": "the Materials Project"}], "energy_above_that_mixture_meV_per_atom": 14}, "notes_on_the_results": {"notes": ["No lower state came from starting with parallel or opposed spins.", "It has no gap, as the valence and conduction bands overlap, by at least 0.66 eV.", "With spin–orbit coupling it has no gap, as the valence and conduction bands overlap by at least 0.70 eV. Without it there is none, as they overlap by at least 0.66 eV. The two overlaps come from different k-points, so a change in them needn't all be the coupling's."]}, "run_times": {"relaxation_and_ground_state": ["The learned potential PET-MAD, first guess at the structure, which DFT may not use (8 atoms): 14 s on 4 vCPUs (AMD EPYC).", "Our DFT code, r²SCAN single point, 10 runs: from 8 s (8 atoms, 300 k-points, light settings) to 38 s (16 atoms, 147 k-points, spin-polarised, light settings) on 4 vCPUs (AMD EPYC), summing to 2.7 min.", "Our DFT code, r²SCAN single point, 2 runs (16 atoms, spin-polarised, light settings): 13 s (150 k-points) and 14 s (196 k-points) on 16 vCPUs (AMD EPYC).", "Our DFT code, r²SCAN relaxation (8 atoms, 294 k-points, 4 steps): 13 s on 4 vCPUs (AMD EPYC).", "Our DFT code, r²SCAN relaxation (8 atoms, 810 k-points, 4 steps): 10 s on 16 vCPUs (AMD EPYC).", "Our DFT code, r²SCAN single point with band energies, 3 runs (8 atoms, 384 k-points): from 15 s (bands at 26 k-points) to 23 s (bands at 178 k-points) on 4 vCPUs (AMD EPYC), summing to 56 s.", "Our DFT code, r²SCAN single point with band energies (8 atoms, 384 k-points, bands at 514 k-points): 10 s on 16 vCPUs (AMD EPYC).", "Our DFT code, r²SCAN single point with density of states (8 atoms, 144 k-points, 1,152-point k-mesh for the density of states): 21 s on 4 vCPUs (AMD EPYC).", "Our DFT code, r²SCAN+SOC single point with density of states (8 atoms, 144 k-points, 1,152-point k-mesh for the density of states): 18 s on 16 vCPUs (AMD EPYC).", "Our DFT code, r²SCAN+SOC single point with band energies (8 atoms, 144 k-points, bands at 10 k-points): 19 s on 4 vCPUs (AMD EPYC).", "Together these used 36 vCPU-minutes."]}}